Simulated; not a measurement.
{"formula": "Sr3Ni2Sn3", "space_group": "C2/m", "property": "orbital make-up of the electronic states", "method": {"name": "r²SCAN, with Löwdin's projections of the states", "program": "our DFT code", "known_error": "In our tests on 61 crystals, our DFT code and VASP agreed within 0.05 eV on a centre and 1 point on a share nine times in ten, but another choice of orbitals often changes a share by 10 to 60% of itself, and typically moves a centre by 0.1 eV, or by 0.3 for an early metal's d and 0.7 for a metal's p."}, "notes": ["Our DFT code projects the states on free atoms' orbitals, made orthogonal by Löwdin's method, and our own script averages over energy, so counts and shares are approximate.", "A shell's centre is the mean energy of the middle 80% of its filled states, over all its element's atoms, and its marks are the means around their 10% and 90% points. Its count includes its share of the bonds, so a formally empty shell has one too.", "Energies are from the Fermi level, and states are counted down to −12 eV, or −17 for Sn 5s and Sn 5p. A shell may have gaps between its marks, so its centre is a mean and needn't be a level. Weight in a distant band can pull a mark far out, and the centre too.", "Densities of states are of both spins, and are converged to about 5%, except beside narrow peaks and in dips. Those at the Fermi level are averaged over about 0.1 eV, so beside a steep edge they take in its tail.", "The rest of the states lies in shells that aren't named, such as most elements' outer s, or in no orbital, as between the atoms. Most metals' empty p shells aren't projected on, so their neighbours' counts and shares take in part of that weight.", "The empty d shell of Sr is projected on for the shares, and not for the counts.", "The d shell of Sr is wide enough to take in part of the neighbours' states, so its weight at the Fermi level can be too high.", "These states are calculated without spin–orbit coupling, which would split Sn 5p."], "values": {"filled_shells": {"Ni 3d": {"electrons_per_atom": 9.0, "centre_eV": -1.7, "lower_mark_eV": -2.8, "upper_mark_eV": -0.9}, "Sn 5s": {"electrons_per_atom": 1.7, "centre_eV": -7.28, "lower_mark_eV": -8.4, "upper_mark_eV": -4.0}, "Sn 5p": {"electrons_per_atom": 3.5, "centre_eV": -2.06, "lower_mark_eV": -3.9, "upper_mark_eV": -0.5}}, "states_at_the_fermi_level_per_eV_per_atom": 0.55, "mean_states_per_eV_per_atom_in_ranges_from_the_fermi_level": {"−1.5 to 0 eV": 1.03, "−0.3 to 0 eV": 0.49, "0 to 0.3 eV": 0.43, "0 to 1.5 eV": 0.51}, "shares_at_the_fermi_level_percent": {"Sn 5p": 40, "Ni 3d": 29, "Sr 4d": 20, "Sn 5s": 3, "the rest": 8}, "states_at_the_fermi_level_per_eV_per_atom_of_its_element": {"Sr 4d": 0.29, "Ni 3d": 0.64, "Sn 5s": 0.041, "Sn 5p": 0.59}}, "structure": {"cell": {"a": 18.066, "b": 4.349, "c": 5.654, "beta": 101.7}, "sites": [["Sr", "2a", 0, 0, 0], ["Sr", "4i", 0.1581, 0, 0.5647], ["Ni", "4i", 0.222, 0, 0.0762], ["Sn", "2d", 0, 0.5, 0.5], ["Sn", "4i", 0.3478, 0, 0.941]], "relaxed_in": "r²SCAN", "starting_structure": "a calculated one from the Alexandria database"}, "ground_state": {"method": "r²SCAN", "program": "our DFT code", "energy_above_hull_meV_per_atom": 82, "magnetic_order": "none"}, "notes_on_the_results": {"notes": ["Within 1.5 eV of the Fermi level the density of states, per eV and atom and averaged over about 0.1 eV, is highest (2.41) at −1.45 eV. It stays above half of that from −1.93 to −1.07 eV, which reaches beyond those 1.5 eV. Within 1.5 eV of the Fermi level it is lowest (0.39) at +0.20 eV."]}, "run_times": {"this_property": ["Our DFT code, r²SCAN single point with density of states, 2 runs (8 atoms, 567 k-points, 3,072-point k-mesh for the density of states): 58 to 62 s each on 16 vCPUs (AMD EPYC).", "Of these, the runs added for the analysis of the shells (methods run: r²SCAN) used 15 vCPU-minutes.", "Of these, the runs added for the analysis of the Fermi level (methods run: r²SCAN) used 17 vCPU-minutes.", "A calculation may also rest on runs that weren't added for it."]}}